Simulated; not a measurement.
{"formula": "MgHf6Rh5", "space_group": "Immm", "property": "Bader charges", "method": {"name": "r²SCAN, with Bader's analysis of the density", "program": "our DFT code", "known_error": "In our tests on over 100 crystals, our DFT code's and VASP's mean charges of an element differed by 0.01 e in the median, and by about 0.3 e at most, in perchlorates, where our DFT code's match a calculation with all the electrons."}, "notes": ["Sites are numbered by element in the order of the structure's list, and are given only where an element's atoms differ by 0.05 e or more.", "A Bader charge is not an oxidation state: in a salt it's usually smaller, and in an alloy it also counts how the atoms share the space.", "Our own script averages the atoms' charges, and gives any maximum of the density on a bond between two like atoms of a non-metal or metalloid to those atoms.", "Electrons between the atoms, as in an electride, count as an atom's unless the density has a maximum there.", "The values leave out spin–orbit coupling."], "values": {"mean_charges_e": {"Mg": 1.5, "Hf": 1.44, "Rh": -2.02}, "charges_of_unlike_sites_e": {"Rh1": -2.22, "Rh2": -1.74, "Rh3": -2.21}, "mean_basin_volumes_Å3": {"Mg": 5.5, "Hf": 14.6, "Rh": 24.0}}, "structure": {"cell": {"a": 4.592, "b": 6.516, "c": 14.245}, "sites": [["Mg", "2a", 0, 0, 0], ["Hf", "4h", 0, 0.2377, 0.5], ["Hf", "8l", 0, 0.2509, 0.1711], ["Rh", "2d", 0.5, 0, 0.5], ["Rh", "4i", 0, 0, 0.33], ["Rh", "4j", 0.5, 0, 0.1431]], "relaxed_in": "r²SCAN", "starting_structure": "a calculated one from the Alexandria database"}, "ground_state": {"method": "r²SCAN", "program": "our DFT code", "energy_above_hull_meV_per_atom": 99, "magnetic_order": "none"}, "run_times": {"this_property": ["Our DFT code, r²SCAN single point with Bader charges (12 atoms, 480 k-points): 25 s on 16 vCPUs (Intel Xeon)."]}}